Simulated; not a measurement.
{"series": "the N 1s line of N that is bonded to three Si at an interface, from that of the GaN there, by the stack", "what_changes": "the stack, and the atom's own place and strain", "about": "These values are gathered from the members' own records, and the series may have further members that aren't given here. A pair of members is compared in the methods that have both. The methods disagree on it if two put it in opposite orders, each by more than any stated margin, and it's otherwise too close to tell if one is within that margin. Signs are counted likewise. A percentage is null where the mean size is within the margin. Agreement between methods doesn't show that they're right.", "quantities": [{"quantity": "its shift, in eV", "methods_and_checks": ["XPS binding energies by ΔSCF in VASP 6.6.1, with plane waves to 420 eV and PAW potentials, in the screened hybrid HSE06, the meta-GGA r²SCAN and the GGA PBEsol, each self-consistent. A binding energy is the total energy with one core electron taken from one atom, less the ground state's, with the atoms held. The valence electrons relax about the hole. The hole is spherical and has no spin, and the other core electrons are frozen, so there are no multiplets, spin–orbit splittings, satellites or widths. The structures were relaxed beforehand in our DFT code's HSE06. The runs have the one k-point (¼, ¼, ¼). The electron leaves the cell, and the hole's periodic images are removed by this study's own solution of Komsa and Pasquarello's model, with the layers' calculated optical permittivities. That leaves a lone hole at its nearest interface, with the thick layer on each side going on for ever, and with any layer of under 8.5 Å between them as it is. No layer has free carriers. Each binding energy is calculated as a difference from the same line in a gas, and put on an absolute scale by the measured N 1s at 405.56 eV in NH₃ (as given in Huang, J. Chem. Theory Comput., 20, 7990, 2024). A shift uses no measured value. The valence edge of GaN is its bulk's, at the layer's middle in the clean stack, in each functional's own bands, and a crystal's includes spin–orbit coupling. Its distance from this cell's last filled level is our DFT code's, with r²SCAN's for PBEsol. A measurement from the Fermi level is higher by that level's height over the edge. Against measurements, this study's HSE06 values (r²SCAN's at metals) were off on average by 0.32 eV (28.4%) in 55 shifts of atoms at interfaces or defects (with the right sign in 50 of the 51 of 0.3 eV or more), 0.33 eV (12.1%) in 16 shifts between layers (with the right sign in 16 of the 16 of 0.3 eV or more) and 0.42 eV (42% of a typical shift of 1 eV) in 38 lines counted from another element's or from a metal's Fermi level. Our marks are 25% with nine right signs in ten for each of the first two groups, and 0.5 eV for the third. By those, the first misses. Without GeO₂'s values, whose miss led us to change Ge's PAW file, the first group was 0.29 eV (26.6%) off, and the first misses. 49 more measured values have no calculated one. A measured peak's assignment to a bonding is itself often inferred, and some were measured on another shell, as Ga's and Ge's 3d. As a test of the frozen core, HSE06's shifts between gas molecules were set against all-electron ΔSCF in PySCF: N 1s was, on average over 5 shifts, 0.07 eV (2%) off. Each value is one atom's, in one small model, and atoms of one bonding differ by a few tenths of an eV in a glass. The core is frozen but for the hole."], "members": [{"member": "N259 in a stack of Si₃N₄ on the polar faces of GaN, 1.5 Å into the amorphous Si₃N₄ from interface 2", "HSE06": 0.15, "r²SCAN": 0.2, "PBEsol": 0.1}, {"member": "N273 in a stack of Si₃N₄ on GaN(1-100), 1.1 Å into the amorphous Si₃N₄ from interface 1", "HSE06": -0.84, "r²SCAN": -0.81, "PBEsol": -0.83}, {"member": "N298 in a stack of Si₃N₄ on GaN(1-100), 1.8 Å into the amorphous Si₃N₄ from interface 2", "HSE06": -0.45, "r²SCAN": -0.38, "PBEsol": -0.45}], "agreement": {"margin": 0.1, "all methods": {"on_each_member's_sign": {"agree": 2, "disagree": 0, "too_close_to_tell": 1}, "on_each_pair's_order": {"agree": 3, "disagree": 0}}, "r²SCAN against HSE06": {"on_each_member's_sign": {"agree": 3, "disagree": 0}, "on_each_pair's_order": {"agree": 3, "disagree": 0}, "mean_difference": 0.05, "mean_absolute_difference_as_percent_of_the_mean_size": 10.4, "mean_absolute_difference_in_changes_between_members_as_percent_of_their_mean_size": 4.0}, "PBEsol against HSE06": {"on_each_member's_sign": {"agree": 2, "disagree": 0, "too_close_to_tell": 1}, "on_each_pair's_order": {"agree": 3, "disagree": 0}, "mean_difference": -0.0133, "mean_absolute_difference_as_percent_of_the_mean_size": 4.2, "mean_absolute_difference_in_changes_between_members_as_percent_of_their_mean_size": 6.1}}}]}